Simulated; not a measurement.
{"formula": "SrCr2(P2O7)2", "space_group": "P-1", "property": "electronic permittivity and Born charges", "method": {"name": "HSE06 perturbation theory, with the ions held, on the structure from r²SCAN+U (U = 1 eV on Cr), in its magnetic order", "program": "dft", "known_error": "In our tests of HSE06 on 15 magnetic insulators, beside four in which it gave no value or didn't finish, the electronic permittivity was typically 6% from the measured one, and no crystal's mean error was much over 10%, except in two compounds of Eu, whose values were 20 and 51% too high."}, "notes": ["The indices and the reflectance, at normal incidence, hold well below the gap and above the vibrations, and the polarisability is by Clausius and Mossotti's relation. A single permittivity is a mean over directions, and the single index and the reflectance follow from the mean electronic permittivity. The principal indices are listed lowest first, and the birefringence is their spread.", "Tensors have x along a and y in the plane of a and b, and a Born tensor is that of the atom at its site's listed position, with a row for each direction of the field. An element's sites are numbered in the structure's order.", "The structure's stability wasn't tested in HSE06.", "The remaining notes are on the crystal's structure and ground state.", "In our tests on oxides, the gap in r²SCAN with a U missed measured ones by 0.5 eV on average, and was about as often too wide as too narrow.", "r²SCAN+U can choose the wrong magnetic order, or give one to a crystal that really has none."], "caution": "The crystal's structure or ground state is in some doubt; see the notes after the results.", "values": {"electronic_permittivity": 2.94, "refractive_index": 1.72, "principal_refractive_indices": [1.694, 1.722, 1.732], "birefringence": 0.039, "reflectance_below_the_gap": 0.069, "electronic_polarisability_Å3_per_formula_unit": 23.5, "electronic_permittivity_tensor": [[2.98, -0.04, 0.02], [-0.04, 2.94, 0.04], [0.02, 0.04, 2.92]], "born_charges_e": [{"site": "Sr", "mean": 2.58, "tensor": [[2.12, 0.08, 0.17], [-0.03, 3.01, -0.04], [0.01, -0.06, 2.61]]}, {"site": "Cr1", "mean": 3.67, "tensor": [[3.71, 0.19, -0.12], [-0.19, 3.71, 0], [0.53, 0.06, 3.6]]}, {"site": "Cr2", "mean": 3.29, "tensor": [[3.77, -0.23, 0.49], [-0.06, 2.78, 0], [-0.3, 0.26, 3.33]]}, {"site": "P1", "mean": 3.98, "tensor": [[4.06, -0.28, -0.23], [0.13, 4.18, -0.16], [0.33, -0.64, 3.7]]}, {"site": "P2", "mean": 3.87, "tensor": [[4.14, -0.03, 0.14], [0.02, 3.81, 0.66], [-0.16, 0.69, 3.67]]}, {"site": "O1", "mean": -1.87, "tensor": [[-1.13, 0.4, -0.15], [0.33, -2.58, 1.0], [-0.25, 1.16, -1.91]]}, {"site": "O2", "mean": -1.82, "tensor": [[-2.04, -0.25, 0.8], [-0.27, -1.58, 0.04], [0.76, 0.08, -1.85]]}, {"site": "O3", "mean": -1.83, "tensor": [[-2.22, 0.78, 0.28], [0.9, -1.59, -0.28], [0.4, -0.35, -1.68]]}, {"site": "O4", "mean": -1.8, "tensor": [[-1.38, -0.75, -0.07], [-0.82, -2.78, -0.32], [-0.19, -0.43, -1.24]]}, {"site": "O5", "mean": -1.76, "tensor": [[-2.52, 0.53, -0.78], [0.43, -1.14, 0.29], [-0.86, 0.36, -1.61]]}, {"site": "O6", "mean": -1.75, "tensor": [[-2.2, -0.64, -0.84], [-0.78, -1.42, -0.64], [-0.77, -0.48, -1.62]]}, {"site": "O7", "mean": -1.8, "tensor": [[-1.51, 0.23, 0.58], [0.19, -1.66, -0.57], [0.63, -0.53, -2.22]]}]}, "structure": {"cell": {"a": 4.777, "b": 7.084, "c": 7.736, "alpha": 90.43, "beta": 92.16, "gamma": 106.69}, "sites": [["Sr", "1a", 0, 0, 0], ["Cr", "1b", 0, 0, 0.5], ["Cr", "1e", 0.5, 0.5, 0], ["P", "2i", 0.0378, 0.6229, 0.7557], ["P", "2i", 0.3813, 0.7644, 0.304], ["O", "2i", 0.0967, 0.8152, 0.6619], ["O", "2i", 0.1139, 0.3539, 0.0768], ["O", "2i", 0.1775, 0.8968, 0.2985], ["O", "2i", 0.1887, 0.5477, 0.3549], ["O", "2i", 0.316, 0.5672, 0.7897], ["O", "2i", 0.3795, 0.1856, 0.5587], ["O", "2i", 0.4859, 0.7541, 0.1182]], "relaxed_in": "r²SCAN+U (U = 1 eV on Cr)", "starting_structure": "a guess, made by putting other elements into another crystal's structure, and relaxing or resizing it with learned potentials"}, "ground_state": {"method": "r²SCAN+U", "program": "dft", "energy_above_hull_meV_per_atom": 0, "magnetic_order": "ferromagnetic", "kind_of_order_is_decided_in_this_method": false}, "notes_on_the_results": {"notes": ["The remaining notes are on the crystal's structure and ground state.", "The magnetic order is undecided, since the lowest states are too close to rank with confidence.", "The gap depends on the order: in r²SCAN+U and on the same k-points, another state, with opposed spins and no net moment, has a gap that is 0.24 eV wider."]}, "run_times": {"this_property": ["HSE06 single point (21 atoms, 12 k-points, spin-polarised): 21 s on 16 vCPUs (AMD EPYC).", "HSE06 DFPT permittivity and Born charges with their ground state (21 atoms, 12 k-points, further k-points of its own for the field's response, spin-polarised): 6.3 min on 16 vCPUs (AMD EPYC).", "Together these used 1.8 vCPU-hours."]}}